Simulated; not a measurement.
{"formula": "CePd2Ga2", "space_group": "P4/nmm", "property": "magnetic moments under pressure", "method": {"name": "r²SCAN, from cells of slightly less and more volume with the shape and atoms relaxed, at 0 K", "program": "dft", "known_error": "In our tests of r²SCAN on three strongly magnetic metals, the net moment's fall with pressure was within 12% of the measured one in two of them, but three times too small in YFe₂, and in 29 crystals whose d ln m/d ln V was 1 or more, another meta-GGA found no magnetic order in half, and typically differed by a factor of two in the rest."}, "notes": ["The remaining notes are on the crystal's structure and ground state.", "r²SCAN leaves the 4f electron of trivalent Ce at the Fermi level, which can make an insulator a metal. A partly filled 4f shell has several states in r²SCAN, and a calculation can end in one that is up to 0.1 eV per atom above the lowest.", "r²SCAN can give a metal moments that are too large, or that the real one lacks, and can choose the wrong order."], "caution": "Some of these results are doubtful; see the notes after them.", "structure": {"origin_choice": 2, "cell": {"a": 4.349, "c": 10.18}, "sites": [["Ce", "2c", 0.25, 0.25, 0.2525], ["Pd", "2a", 0.75, 0.25, 0], ["Pd", "2c", 0.25, 0.25, 0.63], ["Ga", "2b", 0.75, 0.25, 0.5], ["Ga", "2c", 0.25, 0.25, 0.8742]], "relaxed_in": "r²SCAN", "starting_structure": "a calculated one from the Materials Project"}, "values": {"log_moment_slope_with_log_volume": null, "hydrostatic_bulk_modulus_GPa": null}, "ground_state": {"method": "r²SCAN", "program": "dft", "energy_above_hull_meV_per_atom": 7, "magnetic_order": "antiferromagnetic", "kind_of_order_is_decided_in_this_method": false}, "notes_on_the_results": {"notes": ["Under pressure the energy jumps in a strained cell, as it does where the electrons end in another state, so no slope is given.", "Its elastic constants didn't settle whether the structure is mechanically stable, and these results are for it with its symmetry kept.", "The remaining notes are on the crystal's structure and ground state.", "The crystal lies 7 meV per atom above another structure of this formula, one from the Materials Project in space group P4/nmm, which starts out like this one and relaxes to a lower minimum.", "The magnetic order is undecided, since the lowest states are too close to rank with confidence."]}, "run_times": {"this_property": ["r²SCAN relaxation in a fixed cell, 4 runs (20 atoms, 256 k-points, spin-polarised): from 1.9 min (2 steps) to 13 min (3 steps) on 16 vCPUs (AMD EPYC), summing to 21 min."]}}